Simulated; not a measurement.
{"formula": "AlV2O4", "space_group": "I4_1/amd", "property": "vacancy", "of": {"defect": "O vacancy", "charge": 0}, "method": {"name": "r²SCAN+U (U = 1 eV on V) supercell, relaxed in a fixed cell", "program": "dft"}, "notes": ["The remaining notes are on the crystal's structure and ground state.", "r²SCAN+U can choose the wrong magnetic order, or give one to a crystal that really has none."], "caution": "The crystal's structure or ground state is in some doubt; see the notes after the results.", "values": {"formation_energy_with_its_atom_put_in_its_element_eV": null, "element_as": null, "change_of_net_moment_muB": null}, "structure": {"origin_choice": 2, "cell": {"a": 5.807, "c": 8.381}, "sites": [["Al", "4a", 0, 0.75, 0.125], ["V", "8d", 0, 0, 0.5], ["O", "16h", 0, -0.0014, 0.2494]], "relaxed_in": "r²SCAN+U (U = 1 eV on V)", "starting_structure": "a calculated one from the Materials Project"}, "ground_state": {"method": "r²SCAN+U", "program": "dft", "energy_above_hull_meV_per_atom": 0, "magnetic_order": "antiferromagnetic"}, "notes_on_the_results": {"notes": ["Its energy isn't settled. The crystal itself has a lower form, into which the defect lets it relax. With the atom put back, the supercell of 84 atoms relaxes to 4 meV per atom under the crystal, or 0.31 eV in all. There V has moved furthest, by 0.06 Å, and to within 0.1 Å the space group is Cm. In a supercell of 84 atoms that repeats every 10.1 Å, the calculation gave 6.40 eV for the vacancy, against O₂'s fitted energy. The vacancy is set against the supercell relaxed without it, which lies 0.31 eV under the undistorted crystal. A lone vacancy's energy in this crystal may be very different, so nothing here counts as a value. A learned potential (PET-OMat) gave DFT its first guess.", "The remaining notes are on the crystal's structure and ground state.", "The crystal comes out as a metal with its U, which suits insulators: a U favours moments, and an order of charges or orbitals that would open a gap can be missed."]}, "run_times": {"this_property": ["The learned potential PET-OMat, relaxations of a supercell with a vacancy (83 atoms, 1 defect position): 73 s on 16 vCPUs (Intel Xeon).", "r²SCAN+U relaxation in a fixed cell, 5 runs (16 k-points, spin-polarised): from 2.3 min (84 atoms, 5 steps) to 3.3 min (83 atoms, 6 steps) on 16 vCPUs (AMD EPYC), summing to 15 min.", "r²SCAN+U single point (14 atoms, 96 k-points, spin-polarised): 11 s on 4 vCPUs (AMD EPYC).", "r²SCAN+U single point, 3 runs (spin-polarised): from 29 s (14 atoms, 360 k-points) to 4.7 min (84 atoms, 60 k-points) on 16 vCPUs (AMD EPYC), summing to 9.7 min.", "Together these used 6.8 vCPU-hours.", "Its runs, timed or not, include those on the perfect crystal, but not any shared ones behind its element's energy."]}}